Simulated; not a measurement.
{"formula": "La2IrPd3In2", "space_group": "P3m1", "property": "relaxed structure and formation energy", "method": {"name": "r²SCAN", "program": "dft", "known_error": "On alloys and other crystals with few anions or none in our tests, it missed measured formation enthalpies by 0.05 eV per atom and volumes by 1.5% on average. Its competing phases and elements may have used any of our builds. Put on one zero, their energies agreed within 0.13 meV per atom in nine of ten, but about one magnetic run in fifty ended in another state."}, "notes": ["A learned potential took the relaxation's first steps, and DFT finished it. No distortion of lower symmetry was looked for, except any that an order of spins or orbitals brings, so the crystal may be unstable against one.", "The values with spin–orbit coupling rest on a further run, with no atom moved. All the others leave it out.", "The hull is built from a list of measured and predicted phases of these elements, in the same method. Most of those were relaxed by a learned potential and then loosely by DFT, which in a few left the potential's cell as it was.", "In our tests the cohesive energies of 22 transition metals missed by 0.4 eV per atom on average, and a compound carries its elements' errors in proportion.", "The states at the Fermi level are averaged over about 0.1 eV.", "A label such as La1 counts that element's sites, in the structure's order.", "Our list of phases has no other structure of this formula, so none was compared."], "values": {"formation_energy_eV_per_atom": -0.774, "energy_above_hull_meV_per_atom": 49, "cohesive_energy_eV_per_atom": 4.78, "band_gap_eV": 0.0, "states_at_fermi_level_per_eV_per_atom": 0.45, "unenhanced_sommerfeld_coefficient_mJ_per_K2_per_mol_of_atoms": 1.06, "density_g_per_cm3": 9.64, "volume_Å3_per_atom": 21.93, "magnetic_order": "none", "formation_energy_with_spin_orbit_eV_per_atom": -0.767, "band_gap_with_spin_orbit_eV": 0.0, "states_at_fermi_level_with_spin_orbit_per_eV_per_atom": 0.45, "dimensions_of_bonding": 3, "is_polar": true, "nearest_neighbours_Å": {"Ir–In": 2.73, "Pd–In": 2.76, "La–Ir": 2.97, "La–Pd": 3.07}, "neighbours": {"La1": "1 Ir at 2.97 Å, 7 Pd (4 at 3.07 and 3 at 3.17 Å) and 6 In (3 at 3.59 and 3 at 3.60 Å)", "La2": "5 Pd (1 at 3.08, 1 at 3.17 and 3 at 3.22 Å), 3 Ir at 3.12 Å and 6 In (3 at 3.45 and 3 at 3.64 Å)", "Ir": "3 In at 2.73 Å, 4 La (1 at 2.97 and 3 at 3.12 Å) and 4 Pd (3 at 3.05 and 1 at 3.41 Å)", "Pd1": "3 In at 2.76 Å, 3 Pd at 3.01 Å, 4 La (1 at 3.07 and 3 at 3.22 Å) and 1 Ir at 3.41 Å", "Pd2": "3 In at 2.82 Å, 3 Ir at 3.05 Å, 4 La (3 at 3.07 and 1 at 3.08 Å) and 1 Pd at 3.20 Å", "Pd3": "3 In at 2.76 Å, 4 Pd (3 at 3.01 and 1 at 3.20 Å) and 4 La at 3.17 Å", "In1": "3 Ir at 2.73 Å, 3 Pd at 2.82 Å and 6 La (3 at 3.45 and 3 at 3.60 Å)", "In2": "6 Pd at 2.76 Å and 6 La (3 at 3.59 and 3 at 3.64 Å) [distorted icosahedron]"}, "lowest_mixture_of_other_formulas": [{"formula": "LaPd3In2", "space_group": "Pnma", "share_of_atoms": 0.375, "formation_energy_eV_per_atom": -0.795, "structure_is_by_analogy": true}, {"formula": "LaPd2In", "space_group": "P6_3/mmc", "share_of_atoms": 0.25, "formation_energy_eV_per_atom": -0.85, "structure_is_from": "the Materials Project"}, {"formula": "LaIr2", "space_group": "Fd-3m", "share_of_atoms": 0.188, "formation_energy_eV_per_atom": -0.781, "structure_is_from": "the Materials Project"}, {"formula": "LaPdIn", "space_group": "P-62m", "share_of_atoms": 0.188, "formation_energy_eV_per_atom": -0.886, "structure_is_from": "OQMD"}], "energy_above_that_mixture_meV_per_atom": 49}, "structure": {"cell": {"a": 4.631, "c": 9.445}, "sites": [["La", "1a", 0, 0, 0], ["La", "1b", "1/3", "2/3", 0.4854], ["Ir", "1a", 0, 0, 0.3144], ["Pd", "1a", 0, 0, 0.675], ["Pd", "1b", "1/3", "2/3", 0.1596], ["Pd", "1b", "1/3", "2/3", 0.8206], ["In", "1c", "2/3", "1/3", 0.2549], ["In", "1c", "2/3", "1/3", 0.7463]], "relaxed_in": "r²SCAN", "before_relaxation": {"source": "a calculated one from the Open Quantum Materials Database", "space_group": "P3m1", "cell": {"a": 4.666, "c": 9.37}, "sites": [["La", "1a", 0, 0, 0], ["La", "1b", "1/3", "2/3", 0.4874], ["Ir", "1a", 0, 0, 0.3197], ["Pd", "1a", 0, 0, 0.6688], ["Pd", "1b", "1/3", "2/3", 0.1569], ["Pd", "1b", "1/3", "2/3", 0.8245], ["In", "1c", "2/3", "1/3", 0.2549], ["In", "1c", "2/3", "1/3", 0.7464]]}}, "notes_on_the_results": {"notes": ["The formation energy is relative to double hcp La, fcc Ir, fcc Pd (ferromagnetic in r²SCAN, unlike the real metal; the moments lower that metal by about 10 meV per Pd atom) and tetragonal In.", "No lower state came from starting with parallel spins."]}, "run_times": {"relaxation_and_ground_state": ["The learned potential PET-MAD, first guess at the structure, which DFT may not use (8 atoms): 12 s on 4 vCPUs (AMD EPYC).", "r²SCAN single point, 5 runs (8 atoms): from 14 s (243 k-points, light settings) to 27 s (576 k-points) on 4 vCPUs (AMD EPYC), summing to 1.7 min.", "r²SCAN relaxation (8 atoms, 243 k-points, 6 steps): 14 s on 16 vCPUs (AMD EPYC).", "r²SCAN single point with band energies (8 atoms, 375 k-points, bands at 153 k-points): 13 s on 16 vCPUs (AMD EPYC).", "r²SCAN single point with density of states (8 atoms, 144 k-points, 1,152-point k-mesh for the density of states): 20 s on 4 vCPUs (AMD EPYC).", "r²SCAN+SOC single point with density of states (8 atoms, 144 k-points, 1,152-point k-mesh for the density of states): 27 s on 16 vCPUs (AMD EPYC).", "Together these used 23 vCPU-minutes."]}}